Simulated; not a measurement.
{"formula": "YAgBr4", "space_group": "C2/m", "property": "electric field gradients and quadrupole couplings", "method": {"name": "r²SCAN+rVV10", "program": "dft", "known_error": "In our tests on 74 crystals, 83 quadrupole couplings of various elements lay typically 10% from the measured ones, and within 25% four times in five, though small ones can be far off."}, "notes": ["The gradients are for atoms at rest. Vzz is the tensor's principal value of largest size. A coupling is the size of eQVzz/h, for the isotope's tabulated quadrupole moment Q (Stone, IAEA, INDC(NDS)-0833, 2021). A site's number counts its element's sites in the structure's order.", "The remaining notes are on the crystal's structure and ground state.", "r²SCAN+rVV10 puts Cu's and Ag's filled d levels too high, so such a compound's gap is typically 1 to 2 eV too narrow, and can close."], "values": {"sites": {"Ag": {"Vzz_1e21_V_per_m2": 6.05, "asymmetry": 0.14}, "Y": {"Vzz_1e21_V_per_m2": -5.0, "asymmetry": 0.41}, "Br1": {"Vzz_1e21_V_per_m2": -7.74, "asymmetry": 0.31, "Vzz_axis": "towards a neighbouring Ag", "isotope": "79Br", "quadrupole_coupling_size_MHz": 57.8, "highest_NQR_line_MHz": 29.3}, "Br2": {"Vzz_1e21_V_per_m2": -2.87, "asymmetry": 0.27, "Vzz_axis": "at 67° to its shortest bond (to Y)", "isotope": "79Br", "quadrupole_coupling_size_MHz": 21.4, "highest_NQR_line_MHz": 10.8}}}, "structure": {"cell": {"a": 14.251, "b": 4.104, "c": 7.029, "beta": 118.2}, "sites": [["Ag", "2a", 0, 0, 0], ["Y", "2d", 0, 0.5, 0.5], ["Br", "4i", 0.1328, 0, 0.4846], ["Br", "4i", 0.3795, 0, 0.0559]], "relaxed_in": "r²SCAN+rVV10", "starting_structure": "a calculated one from the Alexandria database"}, "ground_state": {"method": "r²SCAN+rVV10", "program": "dft", "energy_above_hull_meV_per_atom": 24, "magnetic_order": "none"}, "notes_on_the_results": {"notes": ["By Löwdin's projections, Br1's p orbital along the axis of Vzz holds 1.85 electrons, and the two across it 1.77 each on average; Br2's p orbital along the axis of Vzz holds 1.84 electrons, and the two across it 1.81 each on average. These counts move charge from anions to cations, so they compare only between sites with like neighbours, and to about 0.03 electron. In our tests an imbalance of under 0.2 electron followed the gradient poorly."]}, "run_times": {"this_property": ["r²SCAN+rVV10 single point with electric field gradients (6 atoms, 225 k-points): 26 s on 4 vCPUs (Intel Xeon).", "r²SCAN+rVV10 single point (6 atoms, 225 k-points): 23 s on 4 vCPUs (Intel Xeon).", "Together these used 3.3 vCPU-minutes."]}}